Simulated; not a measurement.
{"formula": "C10H7ClO", "space_group": "Pna2_1", "property": "relaxed structure and formation energy", "method": {"name": "r²SCAN+rVV10", "program": "dft", "known_error": "On molecular and organic crystals with hydrogen in our tests, none with a Hubbard U, it put 14 formation energies 0.1 eV per atom below their measured enthalpies, and made volumes 5% too small, on average. Its competing phases and elements may have used any of our builds. Put on one zero, their energies agreed within 0.13 meV per atom in nine of ten, but about one magnetic run in fifty ended in another state."}, "notes": ["The hull is built from a list of measured and predicted phases of these elements, in the same method. Most of those were relaxed by a learned potential and then loosely by DFT, which in a few left the potential's cell as it was.", "The formation energy leaves out zero-point energy, which matters with so much hydrogen.", "The cohesive energy is relative to free atoms, and not to free molecules.", "An organic compound can lie far above the hull and still keep, since its bonds change only over high barriers.", "The groups are judged by their atoms' distances, and leave out bonds to metals.", "A label such as C1 counts that element's sites, in the structure's order.", "The formation energy is relative to graphite, H₂ molecules, O₂ molecules and Cl₂ molecules.", "Our list of phases has no other structure of this formula, so none was compared.", "In a crystal of molecules, the gap in r²SCAN+rVV10 was typically 35 to 45% narrower than by G₀W₀ in our tests."], "values": {"formation_energy_eV_per_atom": -0.127, "energy_above_hull_meV_per_atom": 195, "cohesive_energy_eV_per_atom": 5.26, "band_gap_eV": 2.7, "gap_is_direct": true, "least_direct_gap_eV": 2.7, "density_g_per_cm3": 1.56, "volume_Å3_per_atom": 10.03, "magnetic_order": "none", "covalent_groups_of_non_metals_per_formula_unit": {"C10H7ClO": 1}, "dimensions_of_bonding": 0, "is_polar": true, "nearest_neighbours_Å": {"H–O": 0.99, "C–H": 1.08, "C–C": 1.37, "C–O": 1.37, "C–Cl": 1.74}, "neighbours": {"C1, C2, C3, C5, C6 and C9": "1 H at 1.08 to 1.09 Å and 2 C at 1.37 to 1.41 Å (C–C–C 120 to 121°)", "C4": "1 O at 1.37 Å and 2 C at 1.37 and 1.42 Å", "C7": "2 C at 1.37 and 1.42 Å (122° apart) and 1 Cl at 1.74 Å", "C8 and C10": "3 C at 1.41 to 1.43 Å", "H1, H2, H4, H5, H6 and H7": "1 C at 1.08 to 1.09 Å", "H3": "1 O at 0.99 Å, facing 1 O at 1.66 Å (O–H···O 167°)", "O": "1 H at 0.99 Å and 1 C at 1.37 Å", "Cl": "1 C at 1.74 Å"}, "lowest_mixture_of_other_formulas": [{"formula": "C", "share_of_atoms": 0.474}, {"formula": "CH4", "space_group": "I-43m", "share_of_atoms": 0.263, "formation_energy_eV_per_atom": -0.258, "structure_is_from": "the Materials Project"}, {"formula": "(H3O)Cl", "space_group": "R3m", "share_of_atoms": 0.263, "formation_energy_eV_per_atom": -0.969, "structure_is_from": "the Materials Project"}], "energy_above_that_mixture_meV_per_atom": 195}, "structure": {"cell": {"a": 11.571, "b": 16.716, "c": 3.941}, "sites": [["C", "4a", 0.0522, 0.1524, 0], ["C", "4a", 0.0704, 0.6073, 0.1158], ["C", "4a", 0.0955, 0.2288, 0.0779], ["C", "4a", 0.1131, 0.0857, 0.0968], ["C", "4a", 0.1175, 0.531, 0.0549], ["C", "4a", 0.1289, 0.6751, 0.02], ["C", "4a", 0.1982, 0.237, 0.2475], ["C", "4a", 0.2184, 0.092, 0.2779], ["C", "4a", 0.2206, 0.5235, 0.8858], ["C", "4a", 0.2363, 0.6697, 0.8518], ["H", "4a", 0.029, 0.8537, 0.365], ["H", "4a", -0.013, 0.612, 0.2394], ["H", "4a", 0.0173, 0.0111, 0.8418], ["H", "4a", 0.0469, 0.2814, 0.0064], ["H", "4a", 0.0718, 0.4783, 0.1418], ["H", "4a", 0.0932, 0.7338, 0.0698], ["H", "4a", 0.2437, 0.965, 0.3331], ["O", "4a", 0.0743, 0.0098, 0.0293], ["Cl", "4a", 0.2522, 0.833, 0.8383]], "relaxed_in": "r²SCAN+rVV10", "before_relaxation": {"source": "a measured one from the Crystallography Open Database", "space_group": "Pna2_1", "cell": {"a": 11.711, "b": 16.91, "c": 4.189}, "sites": [["C", "4a", 0.0575, 0.1535, 0], ["C", "4a", 0.0796, 0.6051, 0.1178], ["C", "4a", 0.1024, 0.2287, 0.0732], ["C", "4a", 0.1134, 0.0877, 0.099], ["C", "4a", 0.1263, 0.5306, 0.0531], ["C", "4a", 0.1339, 0.6724, 0.0191], ["C", "4a", 0.201, 0.2356, 0.2406], ["C", "4a", 0.2157, 0.0921, 0.2779], ["C", "4a", 0.2257, 0.5238, 0.8853], ["C", "4a", 0.2377, 0.6684, 0.848], ["H", "4a", 0.0101, 0.851, 0.3847], ["H", "4a", 0.011, 0.6089, 0.2289], ["H", "4a", 0.022, 0.016, 0.8858], ["H", "4a", 0.0642, 0.2739, 0.0061], ["H", "4a", 0.0893, 0.4853, 0.1251], ["H", "4a", 0.102, 0.7215, 0.0652], ["H", "4a", 0.2448, 0.9739, 0.3411], ["O", "4a", 0.0721, 0.0117, 0.0423], ["Cl", "4a", 0.2476, 0.8301, 0.8292]]}}, "measured": ["Measured at 290 K: a = 11.711 Å, b = 16.910 Å and c = 4.189 Å (Rozycka-Sokolowska and Marciniak, Acta Crystallographica C, 2009; COD 2017120). The relaxed volume is 8.1% smaller. In the measured cell, the relaxed fractional coordinates put every atom but H within 0.12 Å of its measured place, and every H within 0.29 Å. A measured place of H is often rough, above all where it was found with X-rays, which hardly see H and put it too near the atom that it is bonded to."], "notes_on_the_results": {"notes": ["DFT reaches this structure both by itself and after a learned potential has taken the relaxation's first steps. No distortion of lower symmetry was looked for, except any that an order of spins or orbitals brings, so the crystal may be unstable against one.", "Its volume ends 8% smaller than in the measured structure from which it began. The calculation leaves out thermal and zero-point expansion.", "The strongest bonds, judged by their lengths, form separate C₁₀H₇OCl groups, and the shortest contact between those is H–O at 1.66 Å. Between atoms other than H it is O–O at 2.64 Å.", "No moments survive from a start with parallel spins.", "The band gap is direct, at Γ."]}, "run_times": {"relaxation_and_ground_state": ["The learned potential PET-MAD, first guess at the structure, which DFT may not use (76 atoms): 49 s on 4 vCPUs (AMD EPYC).", "r²SCAN+rVV10 single point, 2 runs (76 atoms, 12 k-points, spin-polarised): 22 to 27 s each on 16 vCPUs (Intel Xeon).", "r²SCAN+rVV10 relaxation, 5 runs (76 atoms): from 15 s (12 k-points, 2 steps) to 70 s (12 k-points, 13 steps) on 16 vCPUs (Intel Xeon), summing to 3.0 min.", "r²SCAN+rVV10 single point with band energies, 2 runs (76 atoms, 12 k-points): 17 s (bands at 4 k-points) and 52 s (bands at 32 k-points) on 16 vCPUs (Intel Xeon).", "Together these used 83 vCPU-minutes."]}}